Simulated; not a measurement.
{"formula": "CaSb2F8", "space_group": "C2/m", "property": "surface energy and band edges", "of": {"face": "(2 0 -1)", "termination": "F, with F at 0.50 Å and 2 F at 1.43 Å beneath it as cut"}, "method": {"name": "r²SCAN+rVV10 on a slab, with HSE06 for the band edges that are marked so", "program": "dft", "known_error": "In our tests on ten faces, ionisation energies were on average 0.4 eV off in HSE06 and 0.8 in r²SCAN, and up to 1.1 and 1.7 too low (MgO), and seven faces' affinities 0.3 and 0.4 eV off on average, and up to 0.9 and 1.2; the surface energy is untested."}, "notes": ["Layers, chains or molecules can stay where the learned potential left them, with forces under the limit, so the outer atoms' moves are unsure.", "The cut breaks 4.7 Ca–F (2.29 Å) bonds per nm², for the two new faces together.", "The slab is bare and stoichiometric. A learned potential (PET-OMat) chose its cut and starting positions, from which r²SCAN+rVV10 relaxed it, with its middle held. A reconstruction may have been missed.", "The values leave out spin–orbit coupling.", "The remaining notes are on the crystal's structure and ground state.", "The gap of a halide in r²SCAN+rVV10 is typically 25 to 35% too narrow, by our tests."], "structure": {"cell": {"a": 9.615, "b": 7.192, "c": 5.158, "beta": 106.9}, "sites": [["Ca", "2a", 0, 0, 0], ["Sb", "4i", 0.3389, 0, 0.6805], ["F", "4i", 0.1377, 0, 0.7041], ["F", "4i", 0.3891, 0, 0.0806], ["F", "8j", 0.1554, 0.2121, 0.2395]], "relaxed_in": "r²SCAN+rVV10", "starting_structure": "a calculated one from the Alexandria database", "slab": {"atoms": 55, "thickness_A": 20.0, "surface_cell": {"a": 6.94, "b": 6.94, "gamma": 117.6}}}, "values": {"surface_energy_J_per_m2": 0.31, "ionisation_energy_eV": 8.01, "electron_affinity_eV": 3.04, "ionisation_energy_hse06_eV": 8.6, "electron_affinity_hse06_eV": 2.77, "gap_at_face_eV": 4.97, "tensile_surface_stress_averaged_over_directions_N_per_m": 0.2, "outer_atoms_move_out_from_slab_middle_A": {"F": 0.04}}, "ground_state": {"method": "r²SCAN+rVV10", "program": "dft", "energy_above_hull_meV_per_atom": 23, "magnetic_order": "none"}, "notes_on_the_results": {"notes": ["Another cut of this face gives 0.38 J/m²."]}, "run_times": {"this_property": ["The learned potential PET-OMat, first guess at the structure, which DFT may not use (11 atoms): 14 s on 4 vCPUs (AMD EPYC).", "The learned potential PET-OMat, screening and relaxations of candidate slabs, 3 runs (at most 128 atoms): from 90 s (1 face) to 10 min (13 faces) on 16 vCPUs (AMD EPYC), summing to 14 min.", "r²SCAN+rVV10 relaxation in a fixed cell (33 atoms, 9 k-points, cell with vacuum, 6 steps): 51 s on 4 vCPUs (Intel Xeon Platinum 8259CL).", "r²SCAN+rVV10 single point, 2 runs: 6 s (11 atoms, 80 k-points) and 20 s (33 atoms, 16 k-points, cell with vacuum) on 4 vCPUs.", "r²SCAN+rVV10 relaxation in a fixed cell, 9 runs (cell with vacuum): from 16 s (33 atoms, 9 k-points, 6 steps) to 35 s (55 atoms, 9 k-points, 9 steps) on 16 vCPUs, summing to 3.7 min.", "r²SCAN+rVV10 single point, 9 runs (cell with vacuum): from 8 s (33 atoms, 9 k-points) to 20 s (55 atoms, 16 k-points) on 16 vCPUs (AMD EPYC), summing to 2.0 min.", "r²SCAN+rVV10 single point, 7 runs: from 17 s (22 atoms, 6 k-points, cell with vacuum) to 59 s (33 atoms, 4 k-points, cell with vacuum) on 4 vCPUs, summing to 3.9 min.", "r²SCAN+rVV10 single point with band energies, 5 runs (cell with vacuum): from 26 s (55 atoms, 16 k-points, bands at 13 k-points) to 35 s (55 atoms, 9 k-points, bands at 13 k-points) on 16 vCPUs (AMD EPYC), summing to 2.6 min.", "r²SCAN+rVV10 single point with band energies, 2 runs (11 atoms, bands at 1 k-point): 7 s (36 k-points) and 7 s (45 k-points) on 4 vCPUs (AMD EPYC).", "HSE06 single point with band energies (11 atoms, 36 k-points, bands at 3 k-points): 15 s on 16 vCPUs (AMD EPYC).", "HSE06 single point, 5 runs (cell with vacuum): from 20 s (33 atoms, 4 k-points) to 32 s (22 atoms, 6 k-points) on 16 vCPUs (AMD EPYC), summing to 2.1 min.", "Together these used 7.0 vCPU-hours.", "These runs were for 5 cuts of its faces together."]}}